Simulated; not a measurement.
{"formula": "Li2HfF6", "space_group": "P-31m", "property": "spin–orbit splittings at the band edges", "method": {"name": "r²SCAN with spin–orbit coupling", "program": "dft", "known_error": "In our tests on 11 semiconductors with no atom heavier than tellurium, r²SCAN's split-off energies were typically 5% under the measured ones (in Carrier and Wei, arXiv:cond-mat/0403409), while its gaps are usually too narrow, and its spin splittings have had only one test against measurement (Sakano et al., arXiv:1205.3005)."}, "notes": ["The bands, and so the gap, were made self-consistent with spin–orbit coupling, with no atom moved.", "The crystal has an inversion, which with time reversal keeps every level twofold, so no band's spins are split.", "The remaining notes are on the crystal's structure and ground state.", "The gap of a halide in r²SCAN is typically 25 to 35% too narrow, by our tests."], "caution": "Some of these results are doubtful; see the notes after them.", "structure": {"cell": {"a": 4.942, "c": 4.62}, "sites": [["Li", "2c", "1/3", "2/3", 0], ["Hf", "1b", 0, 0, 0.5], ["F", "6k", 0.3293, 0, 0.2442]], "relaxed_in": "r²SCAN", "starting_structure": "a measured one from the Crystallography Open Database"}, "values": {"r²SCAN_gap_without_the_coupling_eV": 8.3, "r²SCAN_gap_with_the_coupling_eV": 8.22, "valence_top_at": "Γ", "conduction_bottom_at": "M", "valence_spin_splitting_meV": 0, "valence_spin_splitting_coefficient_α_eV_Å": 0, "conduction_split_off_energy_eV": 0.39, "conduction_spin_splitting_meV": 0, "conduction_spin_splitting_coefficient_α_eV_Å": 0}, "ground_state": {"method": "r²SCAN", "program": "dft", "energy_above_hull_meV_per_atom": 0, "magnetic_order": "none"}, "notes_on_the_results": {"notes": ["Without the coupling, the valence edge at Γ has three levels within 73 meV. With it, the second pair of levels there lies 58 meV lower than the first, and the third 101 meV lower. The closest fit to one threefold level has a split-off energy of 53 meV. That doesn't count as a value, since without the coupling another level lies only 239 meV beyond them, and may be among those pairs.", "Without the coupling, the conduction edge at M has three levels within 261 meV. With it, the second pair of levels there lies 139 meV higher than the first, and the third 501 meV higher. That fits one threefold level which the crystal field has split, with a split-off energy of 390 meV, though the levels' orbitals weren't examined.", "The remaining notes are on the crystal's structure and ground state.", "Learned potentials relaxed some other structures of this formula and put them higher, and DFT didn't calculate them, so one may still be lower."]}, "run_times": {"this_property": ["r²SCAN+SOC single point with band energies (9 atoms, 5×5×5 k-mesh, with a search for the band edges over many further k-points): 7 s on 16 vCPUs (AMD EPYC)."]}}